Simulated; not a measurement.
{"formula": "ZrHg3", "space_group": "Pm-3m", "property": "electric field gradients and quadrupole couplings", "method": {"name": "r²SCAN", "program": "dft", "known_error": "These runs use's own PAW data, which differ from the ground state's."}, "notes": ["The gradients are for atoms at rest. Vzz is the tensor's principal value of largest size. A coupling is the size of eQVzz/h, for the isotope's tabulated quadrupole moment Q (Stone, IAEA, INDC(NDS)-0833, 2021).", "Spin–orbit coupling is left out, which can move the gradients at and beside Hg. In our tests it moved some heavy elements' by next to nothing, and Bi's in Bi₂Se₃ by over half.", "We haven't compared a gradient at Hg with measurement, so the known error doesn't cover it."], "caution": "The crystal's structure or ground state is in some doubt; see the notes after the results.", "structure": {"cell": {"a": 4.409}, "sites": [["Zr", "1a", 0, 0, 0], ["Hg", "3c", 0, 0.5, 0.5]], "relaxed_in": "r²SCAN", "starting_structure": "a measured one from the Crystallography Open Database"}, "values": {"sites": {"Zr": {"Vzz_1e21_V_per_m2": 0.0}, "Hg": {"Vzz_1e21_V_per_m2": 22.5, "asymmetry": 0.0, "Vzz_axis": "along ⟨100⟩", "isotope": "201Hg", "quadrupole_coupling_size_MHz": 211, "highest_NQR_line_MHz": 105}}}, "ground_state": {"method": "r²SCAN", "program": "dft", "energy_above_hull_meV_per_atom": 6, "magnetic_order": "none"}, "notes_on_the_results": {"notes": ["Among the atoms of Hg, Vzz lies along 3 different directions.", "The remaining notes are on the crystal's structure and ground state.", "Learned potentials relaxed some other structures of this formula and put them higher, and DFT didn't calculate them, so one may still be lower."]}, "run_times": {"this_property": ["r²SCAN single point with electric field gradients (4 atoms, 11,664 k-points): 55 s on 4 vCPUs (Intel Xeon).", "r²SCAN single point with electric field gradients on a coarser k-mesh as a check (4 atoms, 4,394 k-points): 25 s on 4 vCPUs (Intel Xeon).", "Together these used 5.3 vCPU-minutes."]}}